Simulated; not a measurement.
{"film": "amorphous In–Ga–Zn oxide (In:Ga:Zn = 10:1:1)", "defect": "an oxygen vacancy", "method": "Plane-wave PAW DFT in VASP 6.6.1, with the potentials In_d, Ga_d_GW, Zn, O and H, at 450 eV, in a periodic amorphous cell of about 72 metal atoms, made self-consistent at the one k-point (¼, ¼, ¼). Each run begins with a rough one in PBEsol, which in a charged cell gives a BRMIX warning, as it starts from neutral atoms. Every run is a single point at a structure that r²SCAN relaxed in our DFT code, in a cell that a learned potential had quenched. A defect's structure is a minimum from a search about one site. It needn't be the lowest there, nor its charge the stable one. The cell has one defect for about 100 O, and a uniform background cancels any charge. Its O are matched to the perfect film's by the least movement, which also names any vacant site, and a distance from the defect is from the nearest of that site and its H. r²SCAN and LAK are meta-GGAs, and HSE06 is a screened hybrid. A shift is a core electron's binding energy, as XPS sees it, less its element's mean in the perfect cell. An initial-state shift has no hole, and is that of the depth of r²SCAN's 1s level, for the metals too. A shift with the hole comes from the cost in total energy of taking an electron from one atom's O 1s, In 3d, Ga 2p or Zn 2p shell and out of the cell, while the valence electrons relax, without spin, and the atoms and the other core electrons are held. That cost less the 1s level's depth is set against its mean over eight O, or two atoms of that metal, drawn at random from the perfect cell, and the difference is added to the initial-state shift. A defect's cell is aligned with the perfect one on the levels of the half of the atoms that lie furthest from the defect. The atoms described are any hydroxyl's O, the nearest metal to any H on metal and, where electrons are trapped, the nearby metal or pair of metals whose spheres gain most s electrons in r²SCAN. Beside an H, those must also match the metals that hold the electrons in our DFT code. If that leaves no O or no metal, the most changed one is added, which is that within 4 Å whose 1s level the defect moves most, up or down. In, Ga and Zn count as bonded to O within 2.65, 2.35 and 2.5 Å, and to H within 2.45, 2.2 and 2.25, and H to O within 1.3.", "film's_making": "The film is modelled by 7 cubic, periodic and stoichiometric cells of 177 atoms, with no surface and no hydrogen of their own. A learned potential cooled each from a melt, at 30 K/ps from 1,900 to 700 K, at no pressure. Most compositions were cooled more slowly, but those like this one then tend to crystallise. 1 more of this film's cells was dropped for beginning to crystallise. r²SCAN relaxed the cells to zero pressure, though a cube keeps a shear stress of about 1 GPa, and aged them: it put a vacancy (neutral, and +2) or a proton at each O, or a hydride beside each metal atom, relaxed, undid that and relaxed again, and kept any form that was over 0.04 eV lower with no O–O or metal–metal bond. A wider search can still find lower ones. A sputtered or ALD film isn't made so, and its structure may differ.", "known_errors": "An initial-state shift can have the wrong sign beside a defect: in our first 450 or so defects, r²SCAN's hole added 0.4 to 1.0 eV at a hydroxyl, and took 0.3 to 1.0 eV from a metal with trapped electrons, 0.2 ± 0.1 from a hydride's metal and 0.1 ± 0.2 from an O beside a vacancy. Beside a charged defect that was alone, with no free carriers, the shifts would be roughly 0.2 eV higher for each positive charge and lower for each negative one, which can be 100% of them, and that isn't added. The few drawn atoms leave the zero of the shifts with a hole unsure by about 0.04 eV, or 8% of a shift of 0.5 eV. In five defects' cells, a cutoff of 600 eV or four k-points moved r²SCAN's shifts by at most 0.01 eV, or 2% of their mean size. Between gases, such shifts were within about 5% of those of PySCF with all electrons, though each metal had only two or three gases. No larger cell was tried, and no second code has repeated a film.", "lab_check": "Against hydroxyls' measured O 1s shifts in eight crystalline hydroxides and oxyhydroxides, r²SCAN's were 14% (0.16 eV) off on average, mostly too small, which passes our bar of 25%. LAK's and HSE06's were 12% off. In amorphous InGaZnO₄, ZnGa₂O₄ and ZnAl₂O₄, seven separations of O 1s from a metal's line, less the same in that metal's own oxide, were 92% (0.23 eV) off in r²SCAN, which misses that bar, though the sources themselves scatter by 0.1 to 0.3 eV. The shifts of metal–metal bonds in GaSe and InSe had the right sign and were 33% too small, but are too few for a test. No shift at a vacancy or a hydride was checked.", "series": "XPS shifts: oxygen vacancies in amorphous In–Ga–Zn oxide (In:Ga:Zn = 10:1:1)", "cell": {"name": "cell 2, site 94", "atoms_with_no_defect": "In60 Ga6 Zn6 O105", "side_Å": 13.31, "film's_density_g/cm³": 6.57}, "charge": "+2", "metals_about_the_vacant_site_in_the_perfect_film": "In3", "atoms_within_4_Å_of_the_defect_or_described_below,_by_their_numbers_in_this_cell,_xyz_in_Å": "the vacant site: 0.00 0.00 0.00; In 40: -1.35 0.84 0.46; O 175: 0.44 0.55 1.60; O 84: -0.44 0.84 -1.50; In 24: 0.82 -0.89 -1.91; In 13: 0.84 -1.47 1.69; O 160: -1.53 -1.32 1.36; O 102: 2.33 0.56 -1.40; O 87: 0.64 -2.91 0.24; O 143: -0.95 -2.07 -1.96; In 58: 1.16 2.36 -1.60; O 114: -3.05 0.13 -0.73; In 47: -1.42 -3.03 0.11; O 86: -0.96 3.02 1.22; In 30: 1.18 2.39 2.14; In 50: -2.25 -0.34 -2.59; O 167: 2.89 -1.46 1.46; O 149: -2.88 1.18 1.89; O 113: 1.51 3.36 0.24; O 163: 2.42 -2.17 -1.81; In 21: 3.67 -1.05 -0.56", "about_this_form": ["The film doesn't go back once this defect is undone, so its changes include a lasting rearrangement."], "atoms": [{"line": "O 1s of atom 84", "is": "the most changed O within 4 Å", "neighbours_(and_how_many_O_each_metal_has)": "In at 2.16 Å (6 O), In at 2.19 Å (5 O), In at 2.21 Å (5 O), In at 2.41 Å (6 O)", "from_the_defect_Å": 1.77, "in_the_perfect_film": "In at 2.10 Å (5 O), In at 2.10 Å (5 O), In at 2.19 Å (6 O)", "moved_from_there_Å": 1.67, "initial-state_shift_in_r²SCAN_eV": 0.42, "of_which_the_change_from_the_perfect_film_eV": 0.65, "shift_with_the_hole_eV": {"r²SCAN": 0.26, "LAK": 0.28, "HSE06": 0.28}}, {"line": "In 3d of atom 13", "is": "the most changed metal within 4 Å", "neighbours": "O at 2.06, 2.06, 2.06, 2.10 and 2.40 Å; nearest metal In at 3.17 Å", "from_the_defect_Å": 2.39, "in_the_perfect_film": "O at 2.10, 2.15, 2.16, 2.18, 2.23 and 2.32 Å; nearest metal In at 3.13 Å", "moved_from_there_Å": 0.28, "initial-state_shift_in_r²SCAN_eV": -0.05, "of_which_the_change_from_the_perfect_film_eV": 0.38, "shift_with_the_hole_eV": {"r²SCAN": -0.07, "LAK": -0.09, "HSE06": -0.06}}], "other_atoms_within_4_Å": {"columns": "the atom (and its neighbours), its distance from the defect in Å, its initial-state shift in r²SCAN, and the change in that from the perfect film, in eV", "rows": ["In 40 (6 O, was 5 O) 1.65 0.07 0.21", "O 175 (In3) 1.75 -0.01 0.38", "In 24 (5 O) 2.26 0.01 -0.02", "O 160 (In5, was In4) 2.43 0.15 0.00", "O 102 (In4) 2.77 -0.24 -0.02", "O 87 (In3) 2.99 -0.32 0.12", "O 143 (In4) 3.01 0.74 -0.29", "In 58 (5 O) 3.08 0.32 0.28", "O 114 (In3) 3.14 -0.20 -0.30", "In 47 (6 O, was 5 O) 3.35 0.10 -0.22", "O 86 (In3Ga) 3.40 0.21 -0.21", "In 30 (5 O) 3.42 0.13 -0.09", "In 50 (6 O, was 4 O) 3.44 0.38 -0.25", "O 167 (In4) 3.55 0.14 0.01", "O 149 (In2Ga) 3.65 -0.17 -0.34", "O 113 (In4) 3.69 0.37 -0.05", "O 163 (In3) 3.72 -0.41 -0.04", "In 21 (6 O) 3.86 -0.17 -0.19"]}, "initial-state_shifts_in_r²SCAN_of_the_cell's_104_O": {"mean_change_from_the_perfect_film_of_the_12_within_4_Å_eV": -0.01, "greatest_eV": {"here": 0.88, "at_the_same_sites_in_the_perfect_film": 1.03}, "number_over_+0.8_eV": {"here": 1, "at_the_same_sites_in_the_perfect_film": 2}}, "rough_addition_to_the_shifts_beside_the_defect_if_it_were_alone,_with_no_background_or_free_carriers,_as_a_point_charge_in_the_film's_calculated_static_permittivity_eV": 0.34, "mean_seconds_for_one_hole_on_16_vCPUs,_with_the_last_two_starting_from_r²SCAN's_orbitals": {"the start in PBEsol": 295, "r²SCAN": 436, "LAK": 496, "HSE06": 2688}, "run_times": ["r²SCAN ground state, with core levels and field gradients, in VASP, 2 runs (176 to 177 atoms): 630 to 818 s each on 16 vCPUs (AMD EPYC, Intel Xeon).", "single points with a core hole in r²SCAN, then LAK, then HSE06, in VASP, 2 runs (176 atoms): 3,113 to 4,722 s each on 16 vCPUs (AMD EPYC, Intel Xeon).", "LAK ground state, with core levels and field gradients, in VASP (176 atoms): 927 s on 16 vCPUs (AMD EPYC).", "HSE06 ground state, with core levels and field gradients, in VASP (176 atoms): 3,056 s on 16 vCPUs (AMD EPYC)."]}